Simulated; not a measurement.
{"formula": "CsAg2NbBr8", "space_group": "P-1", "property": "refractive index and optical absorption", "method": {"name": "r²SCAN+rVV10 by independent particles, moved to HSE06's gap, without excitons, local fields, phonons or spin–orbit coupling", "program": "dft", "known_error": "In our tests on 54 crystals with direct gaps over 1.2 eV, it missed the refractive index measured below the gap by 3% on average, while Abbe numbers were about a quarter too high, and absorption near the edge was often only half the measured."}, "notes": ["The onsets share the error of HSE06's gap. In our tests on nine compounds of Cu with an early transition metal, HSE06 was usually too wide, by 0.3 eV on average, and in two such oxides of Ag it was within 0.25.", "Coordinates of k are in the reciprocal axes of the conventional cell.", "The remaining notes are on the crystal's structure and ground state.", "r²SCAN+rVV10 puts Cu's and Ag's filled d levels too high, so such a compound's gap is typically 1 to 2 eV too narrow, and can close."], "caution": "Some of these results are doubtful; see the notes after them.", "values": {"refractive_index_at_long_wavelengths": 2.44, "electronic_permittivity": 5.94, "refractive_index_at_589_nm": 2.35, "refractive_index_at_589_nm_by_polarisation": {"at 37° from a": 2.27, "at 34° from c": 2.25, "at 50° from b": 2.59}, "birefringence_at_long_wavelengths": 0.438, "birefringence_at_589_nm": 0.34, "abbe_number": null, "onset_of_direct_absorption_at_1_per_μm_eV": 0.78, "onset_above_band_gap_eV": 0.0, "onset_of_direct_absorption_at_10_per_μm_eV": 1.93, "direct_absorption_at_589_nm_per_μm": 19, "efficiency_of_an_ideal_solar_cell_0.5_μm_thick_by_direct_absorption_percent": 25.0}, "structure": {"cell": {"a": 6.545, "b": 7.416, "c": 8.685, "alpha": 105.88, "beta": 99.84, "gamma": 87.73}, "sites": [["Cs", "1a", 0, 0, 0], ["Ag", "2i", 0.4606, 0.5107, 0.1843], ["Nb", "1g", 0, 0.5, 0.5], ["Br", "2i", 0.0392, 0.5176, 0.2152], ["Br", "2i", 0.1923, 0.8051, 0.6184], ["Br", "2i", 0.3342, 0.3162, 0.5181], ["Br", "2i", 0.519, 0.7901, 0.055]], "relaxed_in": "r²SCAN+rVV10", "starting_structure": "a calculated one from the Alexandria database"}, "ground_state": {"method": "r²SCAN+rVV10", "program": "dft", "energy_above_hull_meV_per_atom": 79, "magnetic_order": "none"}, "notes_on_the_results": {"notes": ["Every transition is moved up by 0.52 eV, which makes the least direct gap 0.77 eV, as in HSE06. That is also its band gap.", "The transition across r²SCAN+rVV10's least direct gap, at the zone-boundary point k = (0.5, 0, −0.5), is weak: its Kane energy 2|p|²/m is 0.20 eV, as a mean over polarisations. No transition at that point up to 3.0 eV higher has a mean Kane energy of 1 eV.", "Some polarisation reaches 1 per μm at 0.77 eV, and at 1.17 eV all of them do, a spread of 0.40 eV. The first polarisation lies at 49° from b and the last at 51° from c, 79° apart.", "Up to 8 eV, the mean ε₂, smoothed by 0.1 eV, has peaks of 2.7 at 1.3 eV, 4.1 at 2.1 eV, 3.3 at 3.3 eV and 2.6 at 5.9 eV.", "Light of 589 nm lies above the direct gap, so the index there is the real part of a complex one, which we haven't tested and which can change fast with the wavelength. The mean index doesn't rise from 656 nm to 486, where it is 2.62 and 1.81, so it has no Abbe number.", "Sunlight (AM1.5G) offers 56.1 mA/cm² above the band gap of 0.77 eV, of which a film 500 nm thick on a mirror, with no reflection at its front, absorbs 55.2. With only the radiative loss of a perfect absorber with that gap, a film's efficiency would be 25.0%. That is as uncertain as the absorption near the edge.", "The shift exceeds the gap that it corrects, so the strength of the absorption near the edge is uncertain.", "Where absorption is strong near so narrow a direct gap, a small error in that gap changes the index greatly, even at long wavelengths. So the index, the permittivity and any birefringence may be far off."]}, "run_times": {"this_property": ["HSE06 single point with band energies, 2 runs (12 atoms, 45 k-points, bands at 7 k-points): 19 to 41 s each on 32 vCPUs.", "HSE06 single point (12 atoms, 45 k-points): 24 s on 32 vCPUs (Intel Xeon).", "r²SCAN+rVV10 single point with independent-particle optics (12 atoms, 96 k-points, 48-point k-mesh for the optics, 132 bands, k·p interpolation between the k-points): 49 s on 16 vCPUs (Intel Xeon).", "r²SCAN+rVV10 single point with independent-particle optics (12 atoms, 96 k-points, 1 k-point for the optics, 22 empty bands): 48 s on 16 vCPUs (Intel Xeon).", "Together these used 71 vCPU-minutes."]}}